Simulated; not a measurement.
{"formula": "Mn2Sb2O7", "space_group": "P3_121", "property": "effective masses", "method": {"name": "r²SCAN+U without spin–orbit coupling or phonons, as the bare bands' conductivity masses, averaged over each edge's carriers at 300 K", "program": "The DFT code and BoltzTraP2 26.3.1"}, "notes": ["A carrier's mass is the harmonic mean over directions.", "The distance to the next band is the least at one k-point, among the states within 0.1 eV of the edge.", "A density-of-states mass is that of one band with both spins which would hold as many carriers.", "The moments are held in their order, which a real crystal may have lost at 300 K. Another order, even of nearly the same energy, can halve or double a heavy mass.", "These masses can depend strongly on the U, and with the same U two codes differed by a quarter in one of our tests. Real carriers in such a crystal may hop as small polarons, which are left out.", "The remaining notes are on the crystal's structure and ground state.", "In our tests on oxides of divalent Mn or Ni, the gap in r²SCAN with a U was mostly too narrow, by up to 1.8 eV.", "r²SCAN+U can choose the wrong magnetic order, or give one to a crystal that really has none."], "caution": "Some of these results are doubtful; see the notes after them.", "structure": {"cell": {"a": 7.237, "c": 17.362}, "sites": [["Mn", "3a", 0.132, 0, "1/3"], ["Mn", "3b", 0.1816, 0, "5/6"], ["Mn", "6c", 0.1244, 0.4873, 0.3302], ["Sb", "3a", 0.6874, 0, "1/3"], ["Sb", "3b", 0.6664, 0, "5/6"], ["Sb", "6c", 0.1635, 0.5002, 0.8293], ["O", "6c", 0.031, 0.2286, 0.5298], ["O", "6c", 0.0373, 0.1848, 0.0545], ["O", "6c", 0.0558, 0.6126, 0.4645], ["O", "6c", 0.0589, 0.6896, 0.0535], ["O", "6c", 0.1529, 0.5605, 0.72], ["O", "6c", 0.1751, 0.435, 0.9374], ["O", "6c", 0.1974, 0.5544, 0.1905]], "relaxed_in": "r²SCAN+U (U = 1.7 eV on Mn)", "starting_structure": "a measured one from the Crystallography Open Database"}, "values": {"electron_mass_mₑ": 0.31, "electron_masses_by_direction_mₑ": {"in the ab plane": 0.3, "along c": 0.32}, "electron_density_of_states_mass_mₑ": 0.19, "effective_density_of_conduction_states_at_300_K_per_cm3": 2.1e+18, "conduction_bottom_at": "Γ", "distance_to_the_next_conduction_band_of_its_spin_eV": 0.64, "distance_to_the_conduction_bottom_of_the_other_spin_eV": 0.08, "hole_mass_mₑ": 4.6, "hole_masses_by_direction_mₑ": {"in the ab plane": 6.1, "along c": 3.1}, "hole_density_of_states_mass_mₑ": 4.5, "effective_density_of_valence_states_at_300_K_per_cm3": 2.4e+20, "valence_top_at": "H", "distance_to_the_next_valence_band_of_its_spin_eV": 0.0, "distance_to_the_valence_top_of_the_other_spin_eV": 0.59}, "ground_state": {"method": "r²SCAN+U", "program": "dft", "energy_above_hull_meV_per_atom": 21, "magnetic_order": "ferrimagnetic", "kind_of_order_is_decided_in_this_method": false}, "notes_on_the_results": {"notes": ["The gap of these bands, 0.97 eV, is well under HSE06's, 1.86, so a light band's mass is probably too light.", "The remaining notes are on the crystal's structure and ground state.", "The magnetic order is undecided, since the lowest states are too close to rank with confidence.", "The gap depends on the order: in r²SCAN+U and on the same k-points, another state, with a net moment of 5.0 μB per formula unit, has a gap that is 0.08 eV narrower."], "on_the_method": {"known_error": "We have no test on magnets or on bands as narrow as its holes', whose masses depend strongly on the functional and the U, and whose real carriers often hop as small polarons."}}, "run_times": {"this_property": ["r²SCAN+U single point with band energies, 9 runs (66 atoms, 72 k-points, spin-polarised): from 92 s (bands at 16 k-points) to 13 min (bands at 160 k-points) on 16 vCPUs (AMD EPYC), summing to 64 min.", "BoltzTraP2, band interpolation and Boltzmann transport (66 atoms, 7 bands, 454 irreducible k-points): 7 s on 4 vCPUs (AMD EPYC).", "Together these used 17 vCPU-hours."]}}